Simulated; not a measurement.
{"formula": "NaFeO3", "space_group": "R-3", "property": "magnetic ground state among collinear orders", "method": {"name": "r²SCAN+U (U = 2.5 eV on Fe)", "program": "dft", "known_error": "On oxides and halides with a U in our tests, it told rightly whether a magnet has a net moment or is an antiferromagnet in 158 of 184, missed measured ordered moments by 0.3 μB on average, and gave an order to 10 of 11 that really have none. Its competing phases and elements may have used any of our builds. Put on one zero, their energies agreed within 0.13 meV per atom in nine of ten, but about one magnetic run in fifty ended in another state."}, "notes": ["The moments are spins alone, and a site's is that within a sphere whose radius is about 0.4 of its atom's shortest bond.", "In our tests on oxides, the gap in r²SCAN with a U missed measured ones by 0.5 eV on average, and was about as often too wide as too narrow."], "caution": "Some of these results are doubtful; see the notes after them.", "structure": {"cell": {"a": 4.964, "c": 15.537}, "sites": [["Na", "6c", 0, 0, 0.1407], ["Fe", "6c", 0, 0, 0.3363], ["O", "18f", 0.0055, 0.3934, 0.933]], "relaxed_in": "r²SCAN+U (U = 2.5 eV on Fe)", "starting_structure": "a calculated one from the Materials Project"}, "values": {"magnetic_order": "antiferromagnetic", "kind_of_order_is_decided_in_this_method": true, "net_moment_μB_per_formula_unit": 0.0, "site_moments_μB": {"Fe": [2.68, -2.68]}, "list_of_orders": [{"order": "the ground state's order (spins opposed in all of the Fe–Fe pairs at 2.86 Å and all at 5.09 Å)", "energy_meV_per_magnetic_atom": -85}, {"order": "spins opposed in all of the Fe–Fe pairs at 2.86 Å and none at 5.09 Å", "energy_meV_per_magnetic_atom": -85}, {"order": "spins opposed in 2/3 of the Fe–Fe pairs at 2.86 Å and all at 5.09 Å", "energy_meV_per_magnetic_atom": -54}, {"order": "spins opposed in 2/3 of the Fe–Fe pairs at 2.86 Å and none at 5.09 Å", "energy_meV_per_magnetic_atom": -53}, {"order": "parallel spins", "energy_meV_per_magnetic_atom": 0}]}, "ground_state": {"method": "r²SCAN+U", "program": "dft", "energy_above_hull_meV_per_atom": 78}, "notes_on_the_results": {"notes": ["By their coarse meshes of k-points, the list's energies can be several meV off.", "Spins are opposed in all of the Fe–Fe pairs at 2.87 Å. The spins form alternating (101) layers, 1.4 to 2.8 Å apart.", "This is the lowest state found from 14 collinear starts. The list's distances and energies, per Fe, are from rougher runs with fewer k-points, on the structure relaxed from parallel spins. With the two compared states relaxed and with the full k-points, this state lies 88 meV per Fe below parallel spins. The list leaves out further states, from −27 up."]}}